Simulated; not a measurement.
{"material": "amorphous SiO₂/largely crystalline HfO₂ with an oxide layer of 75% Gd and 25% Be", "family": "dipole layers between amorphous silica and largely crystalline hafnia", "design": {"dopant": "Be", "codopant": "Gd", "share": 75}, "added_cations_1e14_per_cm2": {"Be": 1.81, "Gd": 5.44}, "method": "Learned potentials made this structure. NEP89 quenched the two films, and PET-MAD relaxed them, and then, with every mass set to 25 u, melted the middle of the stack at 5000 K, held it at 3200 K for 4.5 ps, cooled it to 1400 K in 9 ps and then to 100 K, and relaxed it. r²SCAN in VASP at 420 eV (PAW, Γ point, dipole correction) then relaxed it for up to 12 steps, towards 0.12 eV/Å. Atoms tagged 0 stayed where the potentials put them, and those tagged 2 moved as one body. A threshold shift is the vacuum step of a blank, which is the same stack with a layer of HfO₂, less this stack's. The learned potential is poor for open 4f shells, so it melted Y in place of Gd, and only the DFT relaxation tells the two apart. There Gd is trivalent, with its 4f electrons held in the core, so their levels are left out of the gap. Our DFT code has no PAW file of Eu, Gd or Yb with 4f in the core, so VASP calculated these cells. The undoped ones are our DFT code's.", "check_against_measurements": "This method missed its check: for six elements, differences between mean shifts were 0.32 V off, where 0.25 was allowed and predicting no change gives 0.44. That supports a large change's direction, and not its size. The other quantities are unchecked. No measured shift was compared for Be. Measured with Gd alone, in other stacks: about −0.35 V from a cap of unknown dose, though +0.11 V without the gate's silicon overlayer (Caraveo-Frescas et al., Applied Physics Letters, 2012).", "limits": "There is no silicon channel, gate metal or fixed charge, and the layer was put at the interface by hand. The potentials have no explicit long-range electrostatics. PET-MAD's energies favour large dipoles more than r²SCAN's do, so it probably exaggerates differences between layers. The slab's free faces can set its gap. The melt's height is fixed by an assumed volume for each oxide, which the added thickness mostly repeats.", "note": "This is one small glass. Its step scatters from glass to glass by 0.6 to 1.2 V, depending on the layer, so only the mean of many is a prediction. A state's shares are of its weight inside VASP's PAW spheres, and another division would give other shares.", "zero_of_the_shifts": "The blank only adds HfO₂ to HfO₂, which should shift nothing, yet its vacuum step lies 0.26 ± 0.05 V from that of the stack with no layer, for an unknown cause. So the zero of these shifts is unsure by about that much, and those from the blank were mostly more negative than the measured ones.", "threshold_shift_of_all_cells_V": {"mean": -0.339, "standard_error": 0.062, "cells": 125, "mean_from_the_stack_with_no_layer": -0.072}, "r2SCAN": {"vacuum_step_hafnia_less_silica_eV": -0.609, "slab_gap_eV": 4.116, "highest_filled_state_shares": {"O": 0.92, "Si": 0.0, "Hf": 0.08, "Be": 0.0, "Gd": 0.0}, "lowest_empty_state_shares": {"O": 0.19, "Si": 0.0, "Hf": 0.73, "Be": 0.0, "Gd": 0.08}, "threshold_shift_V": -0.941, "largest_force_left_eV_per_angstrom": 0.091, "dopants": {"Be": {"effective_coordination_number": 3.28, "oxygen_bond_angstrom": 1.594, "share_of_its_oxygens_on_Si": 0.29, "share_of_its_oxygens_on_Hf": 0.71}, "Gd": {"effective_coordination_number": 5.03, "oxygen_bond_angstrom": 2.272, "share_of_its_oxygens_on_Si": 0.28, "share_of_its_oxygens_on_Hf": 0.8}}, "Si_O_Si_bridges": 44, "oxygens_on_one_Si": 8, "O_O_bonds": 0}, "structure_from_the_learned_potentials": {"cell_angstrom": [10.5, 10.5, 29.0], "elements": "O O Si O O O O O O O Si O O O Si Si O O Si Si O O Si Si O O Si O Si Si O Si Si Si Si Si O Si Si O Si O Si O O O O O Si O O O O O O Si O O O O O O O Si O O Si O O O O O Hf O O Hf O O O O O Hf Hf Hf O Hf O O O O Hf O O O Hf O O Hf Hf O O O O O O O Hf O O O Hf Hf Hf O O O O O O O O Hf O O O Hf Hf Hf O Hf O Hf O O Hf O O O O Hf Hf Hf O O Be O O O O O O Gd Gd Gd O Gd O Gd Be Gd O O O", "tags": "0101110100101101000010010111110001110000000001010000111101111101111110002112122122111122222122111122112112122111211221212211211212222112112212211111111111111111111", "positions_angstrom": [[8.918, 8.432, 8.414], [1.067, 10.456, 10.962], [9.775, 1.052, 7.18], [7.117, 10.14, 10.59], [8.946, 8.407, 11.047], [5.218, 1.422, 11.141], [4.837, 8.443, 8.012], [9.375, 5.94, 15.76], [6.283, 1.078, 8.628], [0.777, 1.049, 6.593], [6.932, 7.261, 13.423], [5.702, 6.305, 5.583], [0.718, 8.147, 9.806], [4.933, 6.803, 10.039], [7.134, 6.383, 6.456], [1.75, 8.98, 10.674], [3.78, 4.45, 5.328], [2.109, 9.531, 5.468], [1.842, 8.138, 6.309], [5.511, 2.351, 7.982], [8.38, 6.622, 13.387], [2.535, 3.349, 7.282], [4.111, 5.93, 5.979], [8.616, 5.045, 10.267], [6.579, 3.515, 7.759], [2.442, 5.579, 12.159], [0.473, 1.254, 10.049], [4.764, 4.544, 11.249], [7.985, 9.462, 11.776], [9.633, 7.823, 9.741], [4.159, 5.885, 7.603], [8.142, 3.76, 7.481], [2.794, 3.078, 8.851], [8.844, 2.666, 11.851], [3.165, 4.353, 11.387], [1.996, 6.812, 13.142], [8.94, 2.442, 6.881], [2.239, 0.499, 6.166], [9.228, 8.556, 6.823], [8.087, 7.658, 6.054], [5.133, 6.892, 8.446], [8.111, 5.044, 6.456], [3.501, 2.99, 6.018], [4.367, 2.756, 9.051], [4.866, 2.257, 6.508], [10.262, 2.049, 11.25], [2.849, 6.98, 5.66], [7.123, 5.56, 10.524], [3.508, 9.333, 8.341], [3.264, 0.193, 7.447], [6.653, 6.576, 7.998], [2.259, 8.384, 7.878], [0.611, 6.342, 13.888], [3.156, 2.895, 12.142], [5.279, 8.884, 19.235], [4.489, 1.95, 12.495], [0.204, 7.961, 6.366], [2.494, 4.284, 9.906], [9.084, 4.255, 11.582], [6.326, 7.445, 14.91], [5.453, 2.49, 13.653], [7.664, 2.181, 10.816], [8.663, 4.085, 8.992], [6.564, 1.109, 10.296], [3.174, 9.36, 9.955], [9.599, 6.233, 9.852], [5.685, 5.848, 11.128], [1.791, 1.9, 9.375], [8.537, 2.48, 13.426], [9.102, 10.183, 6.571], [2.8, 1.732, 5.235], [9.939, 0.973, 8.8], [10.351, 8.047, 23.338], [6.687, 0.236, 14.93], [5.034, 5.953, 20.153], [6.85, 2.8, 23.34], [3.596, 7.545, 17.95], [1.603, 4.093, 23.712], [3.35, 1.324, 21.951], [4.84, 3.475, 18.678], [10.349, 9.299, 21.754], [3.35, 2.798, 23.338], [3.952, 7.613, 19.976], [8.665, 6.075, 17.658], [8.85, 9.298, 15.364], [10.381, 4.12, 19.663], [8.601, 1.654, 23.765], [3.35, 6.575, 21.953], [6.852, 6.574, 21.952], [8.599, 9.343, 23.712], [8.601, 5.462, 22.24], [3.284, 10.38, 18.088], [10.351, 6.577, 21.949], [1.599, 1.652, 23.763], [8.8, 0.632, 14.536], [7.305, 10.261, 17.767], [0.295, 0.827, 14.76], [0.135, 9.238, 19.588], [3.351, 8.048, 23.34], [5.1, 1.652, 23.764], [0.028, 4.909, 17.789], [8.509, 1.949, 16.224], [10.35, 1.326, 21.952], [1.505, 5.26, 20.076], [5.079, 0.758, 20.206], [5.101, 6.902, 23.764], [6.604, 3.869, 19.362], [6.85, 9.298, 21.756], [10.35, 4.049, 21.758], [10.008, 7.55, 18.578], [7.125, 8.928, 16.199], [8.846, 1.217, 18.058], [6.852, 8.047, 23.339], [5.069, 4.655, 15.921], [7.4, 4.442, 17.631], [5.096, 4.093, 23.713], [8.597, 4.094, 23.714], [1.87, 8.096, 19.815], [6.851, 1.325, 21.953], [2.545, 5.376, 16.683], [8.603, 6.902, 23.765], [5.1, 0.212, 22.24], [7.304, 1.994, 19.222], [2.06, 2.895, 15.774], [3.35, 4.048, 21.755], [3.205, 1.184, 19.538], [6.706, 10.268, 19.636], [1.599, 0.212, 22.237], [4.797, 1.964, 16.262], [5.1, 5.462, 22.24], [5.1, 9.342, 23.713], [8.599, 0.213, 22.24], [6.85, 4.047, 21.757], [2.721, 10.237, 15.31], [3.659, 3.578, 16.98], [1.598, 9.343, 23.711], [8.732, 10.321, 20.056], [4.99, 9.2, 16.379], [3.351, 9.297, 21.755], [10.351, 2.798, 23.34], [4.685, 0.37, 15.122], [1.6, 5.463, 22.24], [1.599, 6.902, 23.765], [1.55, 0.266, 20.179], [4.231, 9.13, 17.793], [3.081, 7.161, 14.245], [2.428, 2.449, 18.292], [8.607, 5.084, 19.905], [7.291, 7.417, 17.472], [5.792, 6.42, 12.616], [3.804, 0.612, 13.18], [1.571, 0.909, 16.722], [1.696, 10.451, 13.468], [4.377, 6.773, 15.904], [6.916, 8.722, 12.72], [6.582, 3.146, 15.426], [8.906, 10.451, 12.628], [0.78, 4.613, 15.667], [9.549, 6.489, 14.304], [1.5, 6.554, 18.327], [10.437, 10.378, 17.905], [10.161, 2.367, 18.933], [1.859, 8.291, 12.199]]}, "structure_after_r2SCAN": {"cell_angstrom": [10.5, 10.5, 29.0], "elements": "O O Si O O O O O O O Si O O O Si Si O O Si Si O O Si Si O O Si O Si Si O Si Si Si Si Si O Si Si O Si O Si O O O O O Si O O O O O O Si O O O O O O O Si O O Si O O O O O Hf O O Hf O O O O O Hf Hf Hf O Hf O O O O Hf O O O Hf O O Hf Hf O O O O O O O Hf O O O Hf Hf Hf O O O O O O O O Hf O O O Hf Hf Hf O Hf O Hf O O Hf O O O O Hf Hf Hf O O Be O O O O O O Gd Gd Gd O Gd O Gd Be Gd O O O", "tags": "0101110100101101000010010111110001110000000001010000111101111101111110002112122122111122222122111122112112122111211221212211211212222112112212211111111111111111111", "positions_angstrom": [[8.918, 8.432, 8.414], [1.043, 10.47, 10.918], [9.775, 1.052, 7.18], [7.216, 10.185, 10.515], [9.014, 8.452, 11.056], [5.215, 1.386, 11.104], [4.837, 8.443, 8.012], [9.327, 6.122, 15.687], [6.283, 1.078, 8.628], [0.777, 1.049, 6.593], [6.905, 7.362, 13.365], [5.702, 6.305, 5.583], [0.724, 8.165, 9.742], [4.922, 6.805, 10.034], [7.134, 6.383, 6.456], [1.732, 9.007, 10.628], [3.78, 4.45, 5.328], [2.109, 9.531, 5.468], [1.842, 8.138, 6.309], [5.511, 2.351, 7.982], [8.35, 6.715, 13.301], [2.535, 3.349, 7.282], [4.111, 5.93, 5.979], [8.607, 5.061, 10.26], [6.579, 3.515, 7.759], [2.434, 5.595, 12.148], [0.458, 1.276, 10.048], [4.752, 4.557, 11.254], [8.026, 9.515, 11.739], [9.643, 7.837, 9.736], [4.159, 5.885, 7.603], [8.142, 3.76, 7.481], [2.794, 3.078, 8.851], [8.821, 2.7, 11.828], [3.148, 4.375, 11.356], [1.967, 6.866, 13.074], [8.94, 2.442, 6.881], [2.239, 0.499, 6.166], [9.228, 8.556, 6.823], [8.087, 7.658, 6.054], [5.133, 6.892, 8.446], [8.111, 5.044, 6.456], [3.501, 2.99, 6.018], [4.367, 2.756, 9.051], [4.866, 2.257, 6.508], [10.237, 2.071, 11.241], [2.849, 6.98, 5.66], [7.109, 5.557, 10.521], [3.508, 9.333, 8.341], [3.264, 0.193, 7.447], [6.653, 6.576, 7.998], [2.259, 8.384, 7.878], [0.563, 6.428, 13.791], [3.116, 2.888, 12.046], [5.249, 9.085, 19.129], [4.444, 1.95, 12.418], [0.204, 7.961, 6.366], [2.501, 4.326, 9.861], [9.096, 4.286, 11.574], [6.313, 7.608, 14.841], [5.375, 2.53, 13.58], [7.632, 2.241, 10.799], [8.663, 4.085, 8.992], [6.579, 1.124, 10.277], [3.169, 9.384, 9.943], [9.585, 6.252, 9.844], [5.674, 5.858, 11.129], [1.78, 1.926, 9.384], [8.473, 2.535, 13.394], [9.102, 10.183, 6.571], [2.8, 1.732, 5.235], [9.939, 0.973, 8.8], [10.316, 8.274, 23.188], [6.672, 0.386, 14.877], [5.0, 6.185, 20.028], [6.816, 3.026, 23.19], [3.562, 7.752, 17.848], [1.569, 4.319, 23.562], [3.316, 1.551, 21.8], [4.842, 3.655, 18.566], [10.315, 9.526, 21.604], [3.316, 3.025, 23.188], [3.912, 7.827, 19.858], [8.631, 6.242, 17.572], [8.813, 9.384, 15.289], [10.365, 4.297, 19.533], [8.566, 1.88, 23.614], [3.316, 6.802, 21.802], [6.817, 6.801, 21.802], [8.565, 9.569, 23.562], [8.567, 5.689, 22.089], [3.276, 10.583, 18.009], [10.317, 6.803, 21.798], [1.565, 1.878, 23.612], [8.784, 0.722, 14.512], [7.287, 10.429, 17.672], [0.266, 0.939, 14.705], [0.091, 9.42, 19.486], [3.316, 8.275, 23.189], [5.066, 1.879, 23.614], [-0.008, 5.094, 17.684], [8.52, 2.055, 16.151], [10.316, 1.552, 21.802], [1.459, 5.467, 19.949], [5.054, 0.956, 20.075], [5.067, 7.129, 23.614], [6.601, 4.05, 19.246], [6.815, 9.524, 21.606], [10.315, 4.276, 21.608], [9.936, 7.74, 18.503], [7.087, 9.078, 16.148], [8.827, 1.375, 17.995], [6.818, 8.274, 23.189], [5.064, 4.782, 15.816], [7.387, 4.609, 17.518], [5.062, 4.32, 23.563], [8.563, 4.321, 23.564], [1.819, 8.322, 19.71], [6.816, 1.552, 21.802], [2.542, 5.507, 16.587], [8.569, 7.128, 23.614], [5.066, 0.438, 22.089], [7.286, 2.188, 19.111], [2.092, 3.037, 15.662], [3.316, 4.275, 21.604], [3.19, 1.398, 19.442], [6.668, 10.458, 19.524], [1.565, 0.439, 22.087], [4.767, 2.095, 16.197], [5.066, 5.689, 22.09], [5.066, 9.569, 23.562], [8.565, 0.44, 22.089], [6.816, 4.274, 21.606], [2.713, 10.374, 15.292], [3.66, 3.73, 16.876], [1.564, 9.57, 23.56], [8.701, 10.548, 19.934], [4.976, 9.369, 16.3], [3.316, 9.524, 21.605], [10.316, 3.025, 23.19], [4.663, 0.513, 15.058], [1.565, 5.689, 22.09], [1.565, 7.129, 23.614], [1.512, 0.496, 20.044], [4.206, 9.33, 17.702], [3.026, 7.289, 14.175], [2.418, 2.678, 18.217], [8.588, 5.262, 19.769], [7.237, 7.566, 17.4], [5.772, 6.468, 12.602], [3.779, 0.616, 13.115], [1.531, 1.094, 16.685], [1.656, 10.461, 13.452], [4.368, 6.903, 15.835], [6.886, 8.794, 12.609], [6.581, 3.235, 15.325], [8.914, 10.515, 12.61], [0.75, 4.732, 15.576], [9.508, 6.598, 14.228], [1.458, 6.775, 18.188], [10.37, 10.514, 17.807], [10.167, 2.565, 18.744], [1.826, 8.302, 12.124]]}, "run_times": ["melt and quench of 2 cells with the learned potential PET-MAD, 64 runs (163 atoms): 2,070 to 7,181 s each on 4 vCPUs (AMD EPYC, Intel Xeon).", "r²SCAN relaxation in VASP, 127 runs (163 atoms): 736 to 7,932 s each on 16 vCPUs (AMD EPYC, Intel Xeon).", "HSE06 single point in VASP, 4 runs (163 atoms): 1,262 to 3,246 s each on 16 vCPUs (AMD EPYC)."]}